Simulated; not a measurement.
{"formula": "Hf2ON2", "space_group": "P1", "property": "electric field gradients and quadrupole couplings", "method": {"name": "r²SCAN", "program": "dft", "known_error": "In our tests on 74 crystals, 83 quadrupole couplings of various elements lay typically 10% from the measured ones, and within 25% four times in five, though small ones can be far off."}, "notes": ["The gradients are for atoms at rest. Vzz is the tensor's principal value of largest size. A coupling is the size of eQVzz/h, for the isotope's tabulated quadrupole moment Q (Stone, IAEA, INDC(NDS)-0833, 2021). A site's number counts its element's sites in the structure's order.", "Spin–orbit coupling is left out, which can move the gradients at and beside Hf. In our tests it moved some heavy elements' by next to nothing, and Bi's in Bi₂Se₃ by over half.", "The remaining notes are on the crystal's structure and ground state.", "The gap in r²SCAN is typically 20 to 30% too narrow, by our tests."], "caution": "Some of these results are doubtful; see the notes after them.", "structure": {"cell": {"a": 8.68, "b": 8.699, "c": 8.702, "alpha": 109.4, "beta": 109.34, "gamma": 109.38}, "sites": [["Hf", "1a", 0, 0, 0], ["Hf", "1a", 0.0036, 0.5007, 0.494], ["Hf", "1a", 0.0397, 0.7189, 0.2423], ["Hf", "1a", 0.2177, 0.1825, 0.4525], ["Hf", "1a", 0.2495, 0.4742, 0.2205], ["Hf", "1a", 0.2624, 0.9663, 0.7083], ["Hf", "1a", 0.294, 0.761, 0.9692], ["Hf", "1a", 0.476, 0.2223, 0.1853], ["Hf", "1a", 0.5005, 0.9336, 0.4255], ["Hf", "1a", 0.5063, 0.4326, 0.9249], ["Hf", "1a", 0.534, 0.7139, 0.738], ["Hf", "1a", 0.7168, 0.6862, 0.4696], ["Hf", "1a", 0.7432, 0.4668, 0.7085], ["Hf", "1a", 0.7635, 0.9787, 0.2288], ["Hf", "1a", 0.7805, 0.2615, 0.961], ["Hf", "1a", 0.9569, 0.2112, 0.6705], ["O", "1a", 0.0237, 0.2269, 0.9377], ["O", "1a", 0.0252, 0.5035, 0.7599], ["O", "1a", 0.2002, 0.9518, 0.9351], ["O", "1a", 0.2138, 0.2047, 0.7316], ["O", "1a", 0.4893, 0.4854, 0.1729], ["O", "1a", 0.5147, 0.6969, 0.9882], ["O", "1a", 0.741, 0.0038, 0.9723], ["O", "1a", 0.982, 0.7464, 0.477], ["N", "1a", 0.0125, 0.4565, 0.2463], ["N", "1a", 0.2355, 0.6893, 0.1577], ["N", "1a", 0.2657, 0.2399, 0.2521], ["N", "1a", 0.2856, 0.7319, 0.7046], ["N", "1a", 0.296, 0.9809, 0.4868], ["N", "1a", 0.4753, 0.4363, 0.6694], ["N", "1a", 0.4766, 0.7018, 0.481], ["N", "1a", 0.5204, 0.1942, 0.9482], ["N", "1a", 0.5222, 0.0109, 0.2169], ["N", "1a", 0.7103, 0.1982, 0.6795], ["N", "1a", 0.7208, 0.4272, 0.4374], ["N", "1a", 0.7683, 0.9333, 0.4506], ["N", "1a", 0.7819, 0.5153, 0.9843], ["N", "1a", 0.8014, 0.7451, 0.7474], ["N", "1a", 0.9744, 0.921, 0.1943], ["N", "1a", 0.9922, 0.2426, 0.4457]], "relaxed_in": "r²SCAN", "starting_structure": "a calculated one from the Materials Project"}, "values": {"sites": {"Hf1": {"Vzz_1e21_V_per_m2": -23.7, "asymmetry": 0.84, "isotope": "177Hf", "quadrupole_coupling_size_MHz": 1935, "highest_NQR_line_MHz": 383}, "Hf2": {"Vzz_1e21_V_per_m2": -10.4, "asymmetry": 0.39, "isotope": "177Hf", "quadrupole_coupling_size_MHz": 851, "highest_NQR_line_MHz": 180}, "Hf3": {"Vzz_1e21_V_per_m2": 23.9, "asymmetry": 0.73, "isotope": "177Hf", "quadrupole_coupling_size_MHz": 1946, "highest_NQR_line_MHz": 393}, "Hf4": {"Vzz_1e21_V_per_m2": -17.2, "asymmetry": 0.69, "isotope": "177Hf", "quadrupole_coupling_size_MHz": 1399, "highest_NQR_line_MHz": 285}, "Hf5": {"Vzz_1e21_V_per_m2": 30.6, "asymmetry": 0.34, "isotope": "177Hf", "quadrupole_coupling_size_MHz": 2494, "highest_NQR_line_MHz": 528}, "Hf6": {"Vzz_1e21_V_per_m2": 33.1, "asymmetry": 0.03, "isotope": "177Hf", "quadrupole_coupling_size_MHz": 2693, "highest_NQR_line_MHz": 577}, "Hf7": {"Vzz_1e21_V_per_m2": -31.1, "asymmetry": 0.74, "isotope": "177Hf", "quadrupole_coupling_size_MHz": 2532, "highest_NQR_line_MHz": 511}, "Hf8": {"Vzz_1e21_V_per_m2": -11.4, "asymmetry": 0.46, "isotope": "177Hf", "quadrupole_coupling_size_MHz": 932, "highest_NQR_line_MHz": 195}, "Hf9": {"Vzz_1e21_V_per_m2": -15.6, "asymmetry": 0.82, "isotope": "177Hf", "quadrupole_coupling_size_MHz": 1268, "highest_NQR_line_MHz": 252}, "Hf10": {"Vzz_1e21_V_per_m2": -23.1, "asymmetry": 0.41, "isotope": "177Hf", "quadrupole_coupling_size_MHz": 1878, "highest_NQR_line_MHz": 395}, "Hf11": {"Vzz_1e21_V_per_m2": -21.9, "asymmetry": 0.64, "isotope": "177Hf", "quadrupole_coupling_size_MHz": 1787, "highest_NQR_line_MHz": 366}, "Hf12": {"Vzz_1e21_V_per_m2": -27.1, "asymmetry": 0.62, "isotope": "177Hf", "quadrupole_coupling_size_MHz": 2206, "highest_NQR_line_MHz": 453}, "Hf13": {"Vzz_1e21_V_per_m2": 29.5, "asymmetry": 0.29, "isotope": "177Hf", "quadrupole_coupling_size_MHz": 2407, "highest_NQR_line_MHz": 511}, "Hf14": {"Vzz_1e21_V_per_m2": 28.9, "asymmetry": 0.64, "isotope": "177Hf", "quadrupole_coupling_size_MHz": 2354, "highest_NQR_line_MHz": 482}, "Hf15": {"Vzz_1e21_V_per_m2": -12.2, "asymmetry": 0.36, "isotope": "177Hf", "quadrupole_coupling_size_MHz": 998, "highest_NQR_line_MHz": 211}, "Hf16": {"Vzz_1e21_V_per_m2": -25.6, "asymmetry": 0.47, "isotope": "177Hf", "quadrupole_coupling_size_MHz": 2088, "highest_NQR_line_MHz": 437}, "O1": {"Vzz_1e21_V_per_m2": 1.66, "asymmetry": 0.85, "isotope": "17O", "quadrupole_coupling_size_MHz": 1.03, "highest_NQR_line_MHz": 0.278}, "O2": {"Vzz_1e21_V_per_m2": -2.38, "asymmetry": 0.86, "isotope": "17O", "quadrupole_coupling_size_MHz": 1.47, "highest_NQR_line_MHz": 0.399}, "O3": {"Vzz_1e21_V_per_m2": -2.08, "asymmetry": 0.91, "isotope": "17O", "quadrupole_coupling_size_MHz": 1.29, "highest_NQR_line_MHz": 0.346}, "O4": {"Vzz_1e21_V_per_m2": 1.84, "asymmetry": 0.86, "isotope": "17O", "quadrupole_coupling_size_MHz": 1.14, "highest_NQR_line_MHz": 0.308}, "O5": {"Vzz_1e21_V_per_m2": 2.07, "asymmetry": 0.83, "isotope": "17O", "quadrupole_coupling_size_MHz": 1.28, "highest_NQR_line_MHz": 0.348}, "O6": {"Vzz_1e21_V_per_m2": -1.89, "asymmetry": 0.65, "isotope": "17O", "quadrupole_coupling_size_MHz": 1.17, "highest_NQR_line_MHz": 0.328}, "O7": {"Vzz_1e21_V_per_m2": 1.94, "asymmetry": 0.72, "isotope": "17O", "quadrupole_coupling_size_MHz": 1.2, "highest_NQR_line_MHz": 0.333}, "O8": {"Vzz_1e21_V_per_m2": 2.36, "asymmetry": 0.71, "isotope": "17O", "quadrupole_coupling_size_MHz": 1.46, "highest_NQR_line_MHz": 0.406}, "N1": {"Vzz_1e21_V_per_m2": 1.24, "asymmetry": 0.84, "Vzz_axis": "at 66° to its shortest bond (to Hf)", "isotope": "14N", "quadrupole_coupling_size_MHz": 0.613, "highest_NQR_line_MHz": 0.588}, "N2": {"Vzz_1e21_V_per_m2": -1.61, "asymmetry": 0.86, "Vzz_axis": "at 25° to its shortest bond (to Hf)", "isotope": "14N", "quadrupole_coupling_size_MHz": 0.794, "highest_NQR_line_MHz": 0.766}, "N3": {"Vzz_1e21_V_per_m2": 1.27, "asymmetry": 0.37, "Vzz_axis": "at 83° to its shortest bond (to Hf)", "isotope": "14N", "quadrupole_coupling_size_MHz": 0.626, "highest_NQR_line_MHz": 0.528}, "N4": {"Vzz_1e21_V_per_m2": 1.43, "asymmetry": 0.39, "Vzz_axis": "at 63° to its shortest bond (to Hf)", "isotope": "14N", "quadrupole_coupling_size_MHz": 0.708, "highest_NQR_line_MHz": 0.601}, "N5": {"Vzz_1e21_V_per_m2": 1.25, "asymmetry": 0.7, "Vzz_axis": "at 62° to its shortest bond (to Hf)", "isotope": "14N", "quadrupole_coupling_size_MHz": 0.616, "highest_NQR_line_MHz": 0.57}, "N6": {"Vzz_1e21_V_per_m2": 1.19, "asymmetry": 0.13, "Vzz_axis": "at 30° to its shortest bond (to Hf)", "isotope": "14N", "quadrupole_coupling_size_MHz": 0.588, "highest_NQR_line_MHz": 0.46}, "N7": {"Vzz_1e21_V_per_m2": 1.7, "asymmetry": 0.44, "Vzz_axis": "at 72° to its shortest bond (to Hf)", "isotope": "14N", "quadrupole_coupling_size_MHz": 0.841, "highest_NQR_line_MHz": 0.724}, "N8": {"Vzz_1e21_V_per_m2": 1.26, "asymmetry": 0.72, "Vzz_axis": "at 71° to its shortest bond (to Hf)", "isotope": "14N", "quadrupole_coupling_size_MHz": 0.624, "highest_NQR_line_MHz": 0.58}, "N9": {"Vzz_1e21_V_per_m2": 1.79, "asymmetry": 0.29, "Vzz_axis": "at 79° to its shortest bond (to Hf)", "isotope": "14N", "quadrupole_coupling_size_MHz": 0.883, "highest_NQR_line_MHz": 0.726}, "N10": {"Vzz_1e21_V_per_m2": 1.47, "asymmetry": 0.98, "isotope": "14N", "quadrupole_coupling_size_MHz": 0.724, "highest_NQR_line_MHz": 0.72}, "N11": {"Vzz_1e21_V_per_m2": 1.48, "asymmetry": 0.2, "Vzz_axis": "at 79° to its shortest bond (to Hf)", "isotope": "14N", "quadrupole_coupling_size_MHz": 0.731, "highest_NQR_line_MHz": 0.585}, "N12": {"Vzz_1e21_V_per_m2": -1.28, "asymmetry": 0.48, "Vzz_axis": "at 33° to its shortest bond (to Hf)", "isotope": "14N", "quadrupole_coupling_size_MHz": 0.631, "highest_NQR_line_MHz": 0.549}, "N13": {"Vzz_1e21_V_per_m2": 1.31, "asymmetry": 0.97, "Vzz_axis": "at 38° to its shortest bond (to Hf)", "isotope": "14N", "quadrupole_coupling_size_MHz": 0.647, "highest_NQR_line_MHz": 0.641}, "N14": {"Vzz_1e21_V_per_m2": -1.2, "asymmetry": 0.92, "Vzz_axis": "at 49° to its shortest bond (to Hf)", "isotope": "14N", "quadrupole_coupling_size_MHz": 0.595, "highest_NQR_line_MHz": 0.582}, "N15": {"Vzz_1e21_V_per_m2": -0.76, "asymmetry": 0.97, "isotope": "14N", "quadrupole_coupling_size_MHz": 0.376, "highest_NQR_line_MHz": 0.374}, "N16": {"Vzz_1e21_V_per_m2": 1.51, "asymmetry": 0.41, "Vzz_axis": "at 61° to its shortest bond (to Hf)", "isotope": "14N", "quadrupole_coupling_size_MHz": 0.744, "highest_NQR_line_MHz": 0.635}}}, "ground_state": {"method": "r²SCAN", "program": "dft", "energy_above_hull_meV_per_atom": 0, "magnetic_order": "none"}, "notes_on_the_results": {"notes": ["By Löwdin's projections, N2's p orbital along the axis of Vzz holds 1.46 electrons, and the two across it 1.42 each on average; N7's p orbital along the axis of Vzz holds 1.41 electrons, and the two across it 1.45 each on average; N9's p orbital along the axis of Vzz holds 1.41 electrons, and the two across it 1.45 each on average. These counts move charge from anions to cations, so they compare only between sites with like neighbours, and to about 0.03 electron. In our tests an imbalance of under 0.2 electron followed the gradient poorly.", "Where the asymmetry is near 1, Vzz's sign and axis say little."]}, "run_times": {"this_property": ["r²SCAN single point with electric field gradients (40 atoms, 96 k-points): 78 s on 16 vCPUs (AMD EPYC).", "r²SCAN single point (40 atoms, 96 k-points): 2.4 min on 16 vCPUs (AMD EPYC).", "Together these used 60 vCPU-minutes."]}}